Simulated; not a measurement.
{"formula": "NaBaNpCl6", "space_group": "P-31c", "property": "band gap", "method": {"name": "HSE06, without phonons or spin–orbit coupling", "program": "dft", "known_error": "We have no test on such magnets, and in our tests on four magnetic dioxides of actinides HSE06 missed the measured gap by 0.3 eV on average."}, "notes": ["Whether the gap is direct is judged in the zone of the magnetic cell, which is twice as large as the crystal's primitive cell and folds its bands.", "Spin–orbit coupling, which is left out, splits a partly filled f shell, and may change this gap markedly.", "The remaining notes are on the crystal's structure and ground state.", "A partly filled 5f shell has several states in r²SCAN, and a calculation can end in one that is up to 0.1 eV per atom above the lowest, with another gap and another ranking of the magnetic orders.", "The ground state's moments on neptunium are the spins alone, without the orbital moments that spin–orbit coupling brings. The real moments on neptunium, and their order, may be quite different, or they may vanish.", "r²SCAN puts the filled 5f levels of neptunium too high and the empty ones too low, so the real gap may be much wider than r²SCAN's, as it was by 1.5 to 2 eV in our tests of three dioxides.", "r²SCAN+rVV10 can choose the wrong magnetic order, or give one to a crystal that really has none."], "caution": "The crystal's structure or ground state is in some doubt; see the notes after the results.", "structure": {"cell": {"a": 7.098, "c": 13.019}, "sites": [["Na", "2c", "1/3", "2/3", 0.25], ["Ba", "2b", 0, 0, 0], ["Np", "2d", "2/3", "1/3", 0.25], ["Cl", "12i", 0.0017, 0.359, 0.6318]], "relaxed_in": "r²SCAN+rVV10", "starting_structure": "a calculated one from the Alexandria database"}, "values": {"band_gap_eV": 3.84, "gap_type": "direct", "least_direct_gap_eV": 3.84, "band_gap_with_spin_orbit_eV": null}, "ground_state": {"method": "r²SCAN+rVV10", "program": "dft", "energy_above_hull_meV_per_atom": 93, "band_gap_eV": 1.92, "band_gap_with_spin_orbit_eV": 1.76, "magnetic_order": "antiferromagnetic", "kind_of_order_is_decided_in_this_method": false}, "notes_on_the_results": {"notes": ["HSE06 with spin–orbit coupling isn't set up here for magnets. The change that the coupling makes in r²SCAN+rVV10 would leave a gap of 3.69 eV, but what it does to this partly filled shell there needn't hold in HSE06.", "The remaining notes are on the crystal's structure and ground state.", "The magnetic order is undecided, since the states that were compared may fill their orbitals differently.", "In its magnetic order, a distortion strains the crystal by up to 0.8% and shifts atoms by up to 0.03 Å, which is averaged out in the structure that is given.", "The ground state's band edges weren't searched for again with spin–orbit coupling, so its gap with that may be too wide."]}, "run_times": {"this_property": ["HSE06 single point with band energies, 2 runs (36 atoms, 4 k-points, bands at 7 k-points, spin-polarised): 21 to 36 min each on 32 vCPUs (Intel Xeon).", "PBEsol+U single point, 2 runs (36 atoms, 2 k-points, spin-polarised): 41 to 96 s each on 4 vCPUs (Intel Xeon).", "PBEsol+U single point (36 atoms, 2 k-points, spin-polarised): 88 s on 16 vCPUs (Intel Xeon).", "PBEsol+U search for the lowest filling of the orbitals (36 atoms, 2 k-points, spin-polarised, light settings): 9.8 min on 4 vCPUs (Intel Xeon).", "Together these used 32 vCPU-hours."]}}